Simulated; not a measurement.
{"series": "One O atom in each repeat of the asymmetric 35.4° boundary (1 -4 1)/(-11 -4 5) (Σ27) of Cu (fcc)", "what_changes": "its site, of which the three lowest are chosen and the rest sampled", "about": "These values are gathered from the members' own records, and the series may have further members that aren't given here. A pair of members is compared in the methods that have both. The methods disagree on it if two put it in opposite orders, each by more than any stated margin, and it's otherwise too close to tell if one is within that margin. Signs are counted likewise. A percentage is null where the mean size is within the margin. Agreement between methods doesn't show that they're right.", "quantities": [{"quantity": "the added specific resistance at 300 K, in fΩ m²", "methods_and_checks": ["Plane-wave DFT, of one flat boundary in a small repeat, which r²SCAN relaxed from learned potentials' proposals. Clean, it has about 0.17 fΩ m² in r²SCAN. A resistance is from the Landauer transmission, and leaves out the perfect crystals' ballistic one. We found no usable measurement of what a known amount of an impurity adds to a boundary's resistance. On elemental metals' clean boundaries this method missed its lab check, as in earlier studies, since real polycrystals resisted up to several times as much. These energies haven't been compared with measurements."], "members": [{"member": "number 1 of a learned potential's 91 sites", "r²SCAN": 0.146, "PBEsol": 0.143, "LAK": 0.147}, {"member": "number 2 of a learned potential's 91 sites", "r²SCAN": 0.128, "PBEsol": 0.126, "LAK": 0.13}, {"member": "number 3 of a learned potential's 91 sites", "r²SCAN": 0.154, "PBEsol": 0.15, "LAK": 0.155}, {"member": "number 12 of a learned potential's 91 sites", "note": "The host has changed its form, which the added resistance includes. With the guests taken out again, r²SCAN relaxes it to 0.02 eV a repeat above the clean form, where it has 0.164 fΩ m² against the clean form's 0.167. ", "r²SCAN": 0.129, "PBEsol": 0.126, "LAK": 0.131}, {"member": "number 30 of a learned potential's 91 sites", "r²SCAN": 0.153, "PBEsol": 0.149, "LAK": 0.154}, {"member": "number 48 of a learned potential's 91 sites", "r²SCAN": 0.156, "PBEsol": 0.153, "LAK": 0.158}, {"member": "number 65 of a learned potential's 91 sites", "r²SCAN": 0.143, "PBEsol": 0.14, "LAK": 0.145}, {"member": "number 83 of a learned potential's 91 sites", "r²SCAN": 0.129, "PBEsol": 0.128, "LAK": 0.13}], "agreement": {"margin": 0.003, "all methods": {"on_each_member's_sign": {"agree": 8, "disagree": 0}, "on_each_pair's_order": {"agree": 21, "disagree": 0, "too_close_to_tell": 7}}, "PBEsol against r²SCAN": {"on_each_member's_sign": {"agree": 8, "disagree": 0}, "on_each_pair's_order": {"agree": 21, "disagree": 0, "too_close_to_tell": 7}, "mean_difference": -0.00287, "mean_absolute_difference_as_percent_of_the_mean_size": 2.0, "mean_absolute_difference_in_changes_between_members_as_percent_of_their_mean_size": 7.8}, "LAK against r²SCAN": {"on_each_member's_sign": {"agree": 8, "disagree": 0}, "on_each_pair's_order": {"agree": 21, "disagree": 0, "too_close_to_tell": 7}, "mean_difference": 0.0015, "mean_absolute_difference_as_percent_of_the_mean_size": 1.1, "mean_absolute_difference_in_changes_between_members_as_percent_of_their_mean_size": 4.0}}}, {"quantity": "the segregation energy from the bulk, in eV for each guest, which favours the boundary if negative", "methods_and_checks": ["Plane-wave DFT, of one flat boundary in a small repeat, which r²SCAN relaxed from learned potentials' proposals. Clean, it has about 0.17 fΩ m² in r²SCAN. A resistance is from the Landauer transmission, and leaves out the perfect crystals' ballistic one. We found no usable measurement of what a known amount of an impurity adds to a boundary's resistance. On elemental metals' clean boundaries this method missed its lab check, as in earlier studies, since real polycrystals resisted up to several times as much. These energies haven't been compared with measurements."], "members": [{"member": "number 1 of a learned potential's 91 sites", "r²SCAN": -1.31, "PBEsol": -1.32, "RPBE": -1.12}, {"member": "number 2 of a learned potential's 91 sites", "r²SCAN": -1.34, "PBEsol": -1.37, "RPBE": -1.12}, {"member": "number 3 of a learned potential's 91 sites", "r²SCAN": -1.44, "PBEsol": -1.4, "RPBE": -1.25}, {"member": "number 12 of a learned potential's 91 sites", "note": "The host has changed its form, which the added resistance includes. With the guests taken out again, r²SCAN relaxes it to 0.02 eV a repeat above the clean form, where it has 0.164 fΩ m² against the clean form's 0.167. ", "r²SCAN": -0.97, "PBEsol": -1.0, "RPBE": -0.82}, {"member": "number 30 of a learned potential's 91 sites", "r²SCAN": -0.84, "PBEsol": -0.83, "RPBE": -0.72}, {"member": "number 48 of a learned potential's 91 sites", "r²SCAN": -0.8, "PBEsol": -0.79, "RPBE": -0.69}, {"member": "number 65 of a learned potential's 91 sites", "r²SCAN": -0.54, "PBEsol": -0.55, "RPBE": -0.46}, {"member": "number 83 of a learned potential's 91 sites", "r²SCAN": -0.26, "PBEsol": -0.26, "RPBE": -0.21}], "agreement": {"margin": 0.1, "all methods": {"on_each_member's_sign": {"agree": 8, "disagree": 0}, "on_each_pair's_order": {"agree": 23, "disagree": 0, "too_close_to_tell": 5}}, "PBEsol against r²SCAN": {"on_each_member's_sign": {"agree": 8, "disagree": 0}, "on_each_pair's_order": {"agree": 24, "disagree": 0, "too_close_to_tell": 4}, "mean_difference": -0.0025, "mean_absolute_difference_as_percent_of_the_mean_size": 1.9, "mean_absolute_difference_in_changes_between_members_as_percent_of_their_mean_size": 5.5}, "RPBE against r²SCAN": {"on_each_member's_sign": {"agree": 8, "disagree": 0}, "on_each_pair's_order": {"agree": 24, "disagree": 0, "too_close_to_tell": 4}, "mean_difference": 0.139, "mean_absolute_difference_as_percent_of_the_mean_size": 14.8, "mean_absolute_difference_in_changes_between_members_as_percent_of_their_mean_size": 14.4}}}]}